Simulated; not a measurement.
{"title": "On α-AlF₃(01-12) at its sixfold site, one Al atom takes 2 THF", "sort": "ligand addition", "process": "A model of a step in thermal atomic layer etching. Materials and reagents are varied systematically, so this pair needn't be a known or workable etch.", "surface": "α-AlF₃(01-12) at its sixfold site. The reacting atom is one of the top Al atoms, chosen for its bonds to F. It starts with 6 F as neighbours, of which 1 F is terminal.", "notation": "Each energy is that of its equation's right side less the left, so it's negative where energy is released. What isn't in square brackets is a gas. THF is tetrahydrofuran.", "series": [{"series": "On fluorides and fluorinated surfaces, a metal atom takes 2 THF", "what_changes": "the surface", "here": "α-AlF₃(01-12) at its sixfold site"}, {"series": "On surfaces of AlF₃, a metal atom takes 2 THF", "what_changes": "the face or the site", "here": "α-AlF₃(01-12) at its sixfold site"}, {"series": "On α-AlF₃(01-12) at its sixfold site, one Al atom takes 2 of a neutral base", "what_changes": "the ligand", "here": "THF"}, {"series": "On α-AlF₃(01-12) at its sixfold site, one Al atom takes one THF after another", "what_changes": "their number", "here": 2}], "method": {"slab": "The slab was cut from the crystal, at r²SCAN+rVV10's lattice, as a stoichiometric and nonpolar one whose ending the learned potential PET-MAD chose. Both its sides were relaxed in r²SCAN+rVV10 before its lowest atoms were held. For this record DFT relaxed all but the 56 held atoms of the slab's 192 (Al₄₈F₁₄₄), in a periodic cell of 13.87 by 13.87 Å at 88° (1.92 nm²) that is 30 Å high.", "dft": "Plane-wave PAW DFT in our DFT code, with a cutoff of 570 eV (around which the plane waves fade out), the Γ point alone, Gaussian smearing of 0.02 eV and a dipole correction. Each gas is one molecule in a box, at the same cutoff. Structures were converged on r²SCAN+rVV10's own forces, to 0.03 eV/Å unless a doubt says otherwise, by our optimiser, in which a learned potential only chooses the next point. Each energy is then a single point with a search for lower electronic states, magnetic ones included. The values in HSE06-D3(BJ), rev-vdW-DF2, RPBE and ωB97M-V are such single points on r²SCAN+rVV10's structures, and not those methods' own minima or saddles. RPBE has no dispersion term, so can put a state that dispersion binds, as it does a large adsorbed molecule, far too high. The values on a finer k-mesh are single points on the same structures.", "search": "Each changed surface was searched with the potential PET-MAD-S 1.6, learned from r²SCAN without spin, with D3(BJ) added, in 144 to 528 relaxations from random starts, short hot dynamics, ligands placed anew and hops of anions. Only forms in which every ligand is whole and bonded to the reacting atom, and no other metal atom has moved by over 1.6 Å, were counted. Those counts include a deeper search, from new starts and with more moves of anions, for the surface with 2 THF on its Al atom and the surface without its Al atom and 3 F. For the surface without its Al atom and 3 F, with its other metal atoms free to change sites, DFT also relaxed a form that was found from another start. The vacancy was also searched without the limit on moves. More starts were then made from these states' forms and their relatives' (with other ligands, or more or fewer, on this slab or a like one), and most were first relaxed and ranked with a second learned potential. Such a start led DFT to the given form of [the surface without its Al atom and 3 F, with its other metal atoms free to change sites]. This record's counts and times leave out that ranking, and the starts that weren't kept. Molecules' shapes and spins were searched with the learned potential OrbMol-v2. DFT relaxed the lowest one or few of each, and its own lowest is given. A lower form may exist.", "crystal": "The bulk crystal is AlF₃ in the space group R-3c, relaxed in r²SCAN+rVV10, with a 5×5×5 mesh of k-points."}, "known_errors": ["This sort of step hasn't been checked against measurements on surfaces.", "A search with twice the effort and another seed led DFT to a form of one of the changed surfaces over 0.1 eV lower in 11 of 46 repeated cases (by up to 1.33 eV). Those repeats were made without any deeper search. On halides, slabs with 1.5 to 2.1 times the atoms changed 12 cases' energies by 0.076 eV on average (2.1% of their mean size), and by at most 0.22. VASP, on the same structures and where it found the same total moments, changed 26 cases' energies by 0.035 eV on average (1.3% of their mean size), and by at most 0.18. A finer k-mesh changed 24 cases' energies by 0.007 eV on average (0.2% of their mean size), and by at most 0.08.", "With two or more ligands on the atom, one search alone can miss a far lower form. ", "Molecules and crystals passed our check of the changes between like cases, against measured or tabulated enthalpies, which include the vibrations that these energies lack. r²SCAN+rVV10's mean errors, with their shares of the enthalpies' mean size, were 0.17 eV (5%) for 19 sublimations of halides, 0.10 eV (9%) for 13 gaseous dimers and adducts, 0.31 eV (33%) for 9 gas reactions that each exchange two to four F for Cl (half of it from InF₃ alone) and 0.33 eV (35%) for 4 reactions that form gaseous acetylacetonates. In the first two groups its values mostly lie above the enthalpies. On r²SCAN+rVV10's structures the four shares were 4, 8, 50 and 52% in HSE06-D3(BJ); 11, 10, 39 and 46% in rev-vdW-DF2; 43, 42, 41 and 53% in RPBE; 4, 5, 35 and 24% in ωB97M-V.", "Energies are electronic ones, extrapolated to no smearing, with no zero-point, thermal or entropy terms and no spin–orbit coupling. They hold for this slab and coverage, and the slab's size wasn't varied for this case.", "These are differences between minima. No barrier was calculated, nor any decomposition of the ligands, and each gas is the one written molecule, though some would condense or form larger ones."], "values": [{"quantity": "energy to take up the last ligand", "definition": "[the surface with 1 THF on its Al atom] + THF → [the surface with 2 THF on its Al atom]", "eV": {"r²SCAN+rVV10": -0.17, "HSE06-D3(BJ)": -0.14, "rev-vdW-DF2": -0.24, "RPBE": 0.17, "ωB97M-V": -0.22, "r²SCAN+rVV10 on a finer k-mesh": -0.17}, "agreement": "The 4 methods with dispersion agree on the sign, and span 0.10 eV, or 59% of r²SCAN+rVV10's value. RPBE, without dispersion, has the opposite sign to r²SCAN+rVV10."}, {"quantity": "energy for the atom to leave with its ligands", "definition": "[the surface with 2 THF on its Al atom] → [the surface without its Al atom and 3 F] + AlF₃(THF)₂", "eV": {"r²SCAN+rVV10": 5.16, "HSE06-D3(BJ)": 4.74, "rev-vdW-DF2": 4.39, "RPBE": 2.32, "ωB97M-V": 5.05, "r²SCAN+rVV10 on a finer k-mesh": 5.16}, "agreement": "The 4 methods with dispersion agree on the sign, and span 0.77 eV, or 15% of r²SCAN+rVV10's value. RPBE, without dispersion, has the same sign as r²SCAN+rVV10."}, {"quantity": "energy for the atom to leave as its plain halide", "definition": "[the starting surface] → [the surface without its Al atom and 3 F] + AlF₃", "eV": {"r²SCAN+rVV10": 5.76, "HSE06-D3(BJ)": 5.3, "rev-vdW-DF2": 4.82, "RPBE": 3.32, "ωB97M-V": 5.52, "r²SCAN+rVV10 on a finer k-mesh": 5.76}, "agreement": "The 4 methods with dispersion agree on the sign, and span 0.94 eV, or 16% of r²SCAN+rVV10's value. RPBE, without dispersion, has the same sign as r²SCAN+rVV10."}, {"quantity": "energy of the whole removal from this site", "definition": "[the starting surface] + 2 THF → [the surface without its Al atom and 3 F] + AlF₃(THF)₂", "eV": {"r²SCAN+rVV10": 3.13, "HSE06-D3(BJ)": 2.95, "rev-vdW-DF2": 2.55, "RPBE": 1.91, "ωB97M-V": 2.98, "r²SCAN+rVV10 on a finer k-mesh": 3.13}, "agreement": "The 4 methods with dispersion agree on the sign, and span 0.58 eV, or 19% of r²SCAN+rVV10's value. RPBE, without dispersion, has the same sign as r²SCAN+rVV10."}, {"quantity": "energy of the vacancy's healing", "definition": "[the surface without its Al atom and 3 F] → [the surface without its Al atom and 3 F, with its other metal atoms free to change sites]", "eV": {"r²SCAN+rVV10": -0.78, "HSE06-D3(BJ)": -0.61, "rev-vdW-DF2": -0.77, "RPBE": -0.86, "ωB97M-V": -0.8, "r²SCAN+rVV10 on a finer k-mesh": -0.78}, "agreement": "The 4 methods with dispersion agree on the sign, and span 0.19 eV, or 24% of r²SCAN+rVV10's value. RPBE, without dispersion, has the same sign as r²SCAN+rVV10."}, {"quantity": "energy of the whole removal from the bulk crystal", "definition": "[one Al atom's share of the bulk crystal] + 2 THF → AlF₃(THF)₂", "eV": {"r²SCAN+rVV10": 0.8, "HSE06-D3(BJ)": 0.78, "rev-vdW-DF2": 0.57, "RPBE": 0.4, "ωB97M-V": 0.72}, "agreement": "The 4 methods with dispersion agree on the sign, and span 0.23 eV, or 29% of r²SCAN+rVV10's value. RPBE, without dispersion, has the same sign as r²SCAN+rVV10."}], "notes": ["In the search for the surface with 1 THF on its Al atom, the learned potential met a form 0.38 eV below its own lowest, in which a ligand was no longer bonded to the reacting atom, and which DFT didn't calculate. That form was passed over, so the state may be metastable.", "With 1 THF, 1 of the surface's own F has gone to a new site, and that state's energy includes this, on which the methods can differ much.", "In the search for the surface with 2 THF on its Al atom, the learned potential met a form 2.08 eV below its own lowest, in which a ligand was no longer bonded to the reacting atom, and which DFT didn't calculate. That form was passed over, so the state may be metastable.", "With 2 THF, the Al atom has moved 2.9 Å from its site, and is already partly removed.", "The energies of leaving and removal are to the vacancy at the atom's own site. Adding the energy of healing gives them once its neighbours have moved."], "states": {"about": "All of these are r²SCAN+rVV10's, unless a key names another method. An atom's number is its place in the cell, and a bonded neighbour is any atom within about 1.3 times the sum of the covalent radii. A slab's gap and edges are those of the whole thin slab at its k-points, surface states and underside included, so they aren't the material's own. Where a molecule has no bound empty level, its LUMO is a state of its box. The dipole is the whole cell's, and is positive where its positive end is on top. Numbers differ from state to state. Positions are those of the reacting atom, its ligands and their bonded neighbours, or of the atoms around a vacancy, with the vacuum along +z.", "each": [{"state": "the starting surface", "formula": "Al₄₈F₁₄₄", "bonded_neighbours_Å": {"Al18": "F178 1.66, F65 1.84, F117 1.84, F105 1.85, F104 1.86, F61 1.90"}, "bonds_that_tie_it_to_the_surface_Å": {"Al18": [1.84, 1.84, 1.85, 1.86, 1.9]}, "bader_charges_e": {"Al18": 2.66}, "gap_eV": {"r²SCAN+rVV10": 6.76, "HSE06-D3(BJ)": 8.2}, "band_edges_from_the_vacuum_eV": {"r²SCAN+rVV10": {"highest_filled": -10.18, "lowest_empty": -3.42}, "HSE06-D3(BJ)": {"highest_filled": -11.37, "lowest_empty": -3.17}}, "dipole_e_Å": 0.0, "positions_Å": "Al18 10.82 0.39 14.92; F61 11.07 0.01 13.07; F65 12.62 0.09 15.10; F104 11.20 2.14 14.41; F105 9.06 0.62 14.42; F117 10.52 -1.41 15.13; F178 10.53 0.81 16.50"}, {"state": "the surface with 1 THF on its Al atom", "formula": "Al₄₈C₄H₈OF₁₄₄", "other_starts_relaxed_by_dft_lie_higher_by_eV": [0.04, 0.09], "bonded_neighbours_Å": {"Al18": "F104 1.76, F65 1.82, F105 1.82, F117 1.84, F61 1.86, O193 1.87"}, "bonds_that_tie_it_to_the_surface_Å": {"Al18": [1.76, 1.82, 1.82, 1.84, 1.86]}, "ligands'_bonds_to_metal_atoms_Å": ["THF: O193–Al18 1.87"], "rise_from_its_starting_place_Å": -0.06, "bader_charges_e": {"Al18": 2.65, "O193": -1.2, "sum over the ligands": 0.06}, "gap_eV": {"r²SCAN+rVV10": 6.01, "HSE06-D3(BJ)": 7.16}, "dipole_e_Å": 1.08}, {"state": "the surface with 2 THF on its Al atom", "formula": "Al₄₈C₈H₁₆O₂F₁₄₄", "other_starts_relaxed_by_dft_lie_higher_by_eV": [0.09, 0.33, 1.57, 1.58, 1.63], "bonded_neighbours_Å": {"Al18": "F65 1.79, F101 1.83, F144 1.85, F117 1.88, O206 1.85, O193 1.94"}, "bonds_that_tie_it_to_the_surface_Å": {"Al18": [1.79, 1.83, 1.85, 1.88]}, "ligands'_bonds_to_metal_atoms_Å": ["THF: O193–Al18 1.94", "THF: O206–Al18 1.85"], "rise_from_its_starting_place_Å": 1.68, "bader_charges_e": {"Al18": 2.64, "O193": -1.19, "O206": -1.21, "sum over the ligands": 0.11}, "gap_eV": {"r²SCAN+rVV10": 6.42, "HSE06-D3(BJ)": 7.52}, "band_edges_from_the_vacuum_eV": {"r²SCAN+rVV10": {"highest_filled": -7.59, "lowest_empty": -1.17}, "HSE06-D3(BJ)": {"highest_filled": -8.47, "lowest_empty": -0.94}}, "dipole_e_Å": 2.64, "positions_Å": "Al18 12.64 -1.03 16.60; F65 12.58 -0.27 14.98; F101 14.23 -0.13 16.53; F117 11.17 -2.06 16.02; F144 13.64 -2.52 16.18; O193 12.77 -1.81 18.37; C194 14.08 -2.26 18.87; C195 14.05 -3.79 18.81; C196 12.56 -4.15 18.57; C197 11.83 -2.85 18.82; H198 14.84 -1.79 18.26; H199 14.15 -1.89 19.89; H200 14.68 -4.17 18.01; H201 14.41 -4.21 19.75; H202 12.40 -4.48 17.54; H203 12.21 -4.94 19.22; H204 10.90 -2.73 18.27; H205 11.66 -2.67 19.88; O206 11.64 0.32 17.38; C207 12.30 1.49 18.02; C208 11.17 2.30 18.64; C209 9.88 1.63 18.13; C210 10.30 0.19 17.96; H211 13.01 1.11 18.75; H212 12.82 2.02 17.22; H213 11.23 3.34 18.34; H214 11.22 2.25 19.73; H215 9.59 2.03 17.16; H216 9.05 1.73 18.83; H217 10.40 -0.33 18.92; H218 9.70 -0.37 17.25"}, {"state": "THF", "formula": "C₄H₈O", "bader_charges_e": {"O1": -1.09}}, {"state": "the surface without its Al atom and 3 F", "formula": "Al₄₇F₁₄₁", "other_starts_relaxed_by_dft_lie_higher_by_eV": [0.15, 0.2, 0.44], "bonded_neighbours_Å": {"F102": "Al17 1.64", "F60": "Al3 1.68", "F101": "Al16 1.64", "F114": "Al28 1.64", "F64": "Al46 1.64", "Al28": "F114 1.64, F96 1.77, F78 1.77, F134 1.78, F180 1.89", "Al16": "F101 1.64, F174 1.75, F99 1.76, F98 1.80, F100 1.91", "Al35": "F90 1.72, F100 1.73, F103 1.73, F145 1.81, F176 1.81"}, "gap_eV": {"r²SCAN+rVV10": 6.41, "HSE06-D3(BJ)": 7.8}, "dipole_e_Å": 0.45, "positions_Å": "Al16 10.98 3.91 14.67; Al28 10.68 -3.07 14.68; Al35 7.49 3.81 14.68; F60 11.13 -0.07 12.99; F64 13.54 -0.17 16.00; F101 11.34 2.49 15.40; F102 8.86 0.47 15.27; F114 10.93 -2.30 16.10"}, {"state": "AlF₃(THF)₂", "formula": "AlC₈H₁₆O₂F₃", "bonded_neighbours_Å": {"Al1": "F4 1.68, F3 1.68, F2 1.69, O5 1.99, O18 1.99"}, "bader_charges_e": {"Al1": 2.62, "F2": -0.89, "F3": -0.88, "F4": -0.88, "O5": -1.17, "O18": -1.17}, "homo_lumo_gap_eV": {"r²SCAN+rVV10": 6.99, "HSE06-D3(BJ)": 7.6}, "positions_Å": "Al1 8.32 10.79 10.85; F2 8.92 9.72 9.69; F3 6.66 10.77 11.10; F4 9.46 11.75 11.62; O5 8.07 12.22 9.49; C6 7.10 12.01 8.43; C7 7.91 11.45 7.26; C8 9.35 11.95 7.52; C9 9.25 12.74 8.82; H10 6.67 12.99 8.20; H11 6.34 11.36 8.83; H12 7.88 10.36 7.28; H13 7.50 11.79 6.31; H14 10.02 11.10 7.64; H15 9.72 12.57 6.70; H16 9.07 13.81 8.63; H17 10.08 12.62 9.50; O18 8.53 9.43 12.29; C19 9.87 8.97 12.62; C20 10.06 7.70 11.80; C21 8.62 7.20 11.53; C22 7.73 8.22 12.22; H23 9.88 8.78 13.69; H24 10.55 9.79 12.38; H25 10.57 7.92 10.87; H26 10.66 6.97 12.36; H27 8.43 7.19 10.46; H28 8.44 6.20 11.92; H29 7.49 7.93 13.24; H30 6.82 8.48 11.69"}, {"state": "AlF₃", "formula": "AlF₃", "bonded_neighbours_Å": {"Al1": "F4 1.63, F3 1.63, F2 1.63"}, "bader_charges_e": {"Al1": 2.6, "F4": -0.87}}, {"state": "the surface without its Al atom and 3 F, with its other metal atoms free to change sites", "formula": "Al₄₇F₁₄₁", "other_starts_relaxed_by_dft_lie_higher_by_eV": [0.31, 0.48, 0.61, 0.78, 0.84], "bonded_neighbours_Å": {"F64": "Al46 1.63", "Al46": "F64 1.63, F144 1.77, F167 1.80, F103 1.81, F60 1.89", "F103": "Al16 1.78, Al46 1.81", "F60": "Al3 1.78, Al46 1.89", "F115": "Al28 1.64", "Al47": "F173 1.66, F157 1.76, F78 1.77, F164 1.79, F169 1.84", "Al17": "F149 1.77, F105 1.78, F104 1.82, F143 1.90, F136 1.93, F150 1.97", "Al34": "F177 1.63, F175 1.81, F162 1.82, F180 1.83, F149 1.84"}, "gap_eV": {"r²SCAN+rVV10": 6.68, "HSE06-D3(BJ)": 8.1}, "dipole_e_Å": 0.27}]}, "run_times": ["r²SCAN+rVV10 relaxation in our DFT code, with the learned potential PET-MAD choosing the steps, 21 runs (188 to 218 atoms): 61 to 906 s each on 16 vCPUs (AMD EPYC, AMD EPYC 9755, Intel Xeon).", "r²SCAN+rVV10 single point in our DFT code, with a search for lower electronic states, 26 runs (188 to 218 atoms): 74 to 628 s each on 16 vCPUs (AMD EPYC, AMD EPYC 9755, Intel Xeon, Intel Xeon 6975P-C, Intel Xeon Platinum 8488C).", "search for low forms with the learned potential PET-MAD and D3(BJ), 7 runs (188 to 218 atoms): 3,324 to 5,621 s each on 16 vCPUs (AMD EPYC, Intel Xeon).", "search for low forms with the learned potential PET-MAD and D3(BJ) (192 atoms): 3,108 s on 32 vCPUs (Intel Xeon).", "rev-vdW-DF2 single point in our DFT code, with a search for lower electronic states, 5 runs (188 to 218 atoms): 55 to 153 s each on 16 vCPUs (AMD EPYC, AMD EPYC 9755, Intel Xeon 6975P-C).", "RPBE single point in our DFT code, with a search for lower electronic states, 5 runs (188 to 218 atoms): 40 to 156 s each on 16 vCPUs (AMD EPYC, AMD EPYC 9755, Intel Xeon).", "HSE06-D3(BJ) single point in our DFT code, with a search for lower electronic states (192 atoms): 16 s on one H200.", "ωB97M-V single point in our DFT code, with a search for lower electronic states (192 atoms): 45 s on one H200.", "HSE06-D3(BJ) single point in our DFT code, with a search for lower electronic states, 4 runs (188 to 218 atoms): 20 to 25 s each on one H100.", "ωB97M-V single point in our DFT code, with a search for lower electronic states, 4 runs (188 to 218 atoms): 45 to 57 s each on one H100.", "search for a molecule's low forms with the learned potential OrbMol-v2, 3 runs (4 to 30 atoms): 20 to 111 s each on 8 vCPUs (AMD EPYC, Intel Xeon).", "r²SCAN+rVV10 relaxation of a molecule in our DFT code, with the learned potential OrbMol-v2 choosing the steps, 3 runs (4 to 30 atoms): 13 to 54 s each on 16 vCPUs (AMD EPYC).", "r²SCAN+rVV10 single point of a molecule in our DFT code, with a search for lower electronic states, 4 runs (4 to 13 atoms): 29 to 76 s each on 8 vCPUs (AMD EPYC, Intel Xeon).", "rev-vdW-DF2 single point of a molecule in our DFT code, with a search for lower electronic states, 2 runs (4 to 13 atoms): 18 to 26 s each on 8 vCPUs (AMD EPYC).", "RPBE single point of a molecule in our DFT code, with a search for lower electronic states, 2 runs (4 to 13 atoms): 10 to 13 s each on 8 vCPUs (AMD EPYC).", "HSE06-D3(BJ) single point of a molecule in our DFT code, with a search for lower electronic states, 2 runs (4 to 13 atoms): 20 to 38 s each on 8 vCPUs (AMD EPYC).", "a run of our DFT code that needed more memory (13 atoms): 41 s on 8 vCPUs (AMD EPYC).", "ωB97M-V single point of a molecule in our DFT code, with a search for lower electronic states (13 atoms): 18 s on one H200.", "r²SCAN+rVV10 single point of a molecule in our DFT code, with a search for lower electronic states, 2 runs (30 atoms): 54 to 85 s each on 16 vCPUs (AMD EPYC).", "rev-vdW-DF2 single point of a molecule in our DFT code, with a search for lower electronic states (30 atoms): 40 s on 16 vCPUs (AMD EPYC).", "RPBE single point of a molecule in our DFT code, with a search for lower electronic states (30 atoms): 23 s on 16 vCPUs (AMD EPYC).", "HSE06-D3(BJ) single point of a molecule in our DFT code, with a search for lower electronic states (30 atoms): 74 s on 16 vCPUs (AMD EPYC).", "ωB97M-V single point of a molecule in our DFT code, with a search for lower electronic states (30 atoms): 255 s on 16 vCPUs (Intel Xeon).", "ωB97M-V single point of a molecule in our DFT code, with a search for lower electronic states (4 atoms): 63 s on 8 vCPUs (AMD EPYC).", "r²SCAN+rVV10 single point of the bulk crystal in our DFT code, with a search for lower electronic states (8 atoms): 4 s on 16 vCPUs (AMD EPYC).", "rev-vdW-DF2 single point of the bulk crystal in our DFT code, with a search for lower electronic states (8 atoms): 4 s on 16 vCPUs (AMD EPYC).", "RPBE single point of the bulk crystal in our DFT code, with a search for lower electronic states (8 atoms): 3 s on 16 vCPUs (AMD EPYC).", "HSE06-D3(BJ) single point of the bulk crystal in our DFT code, with a search for lower electronic states (8 atoms): 42 s on 16 vCPUs (AMD EPYC).", "ωB97M-V single point of the bulk crystal in our DFT code, with a search for lower electronic states (8 atoms): 23 s on one H200."]}